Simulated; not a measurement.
{"formula": "Ca3PtAl3Sn2", "space_group": "P-62m", "property": "optical response and colour of a metal", "method": {"name": "r²SCAN", "program": "dft", "known_error": "In our tests on 21 metals, its reflectance near 633 nm missed the measured one by 4 percentage points in the median, but by 19 to 28 in copper, TiN and AuAl₂, and in an earlier test by 38 in VN."}, "notes": ["The spectrum is that of independent particles, without local fields or spin–orbit coupling. The free electrons' damping isn't calculated, but taken as 0.1 eV. The transitions between bands are smeared by 0.1 eV, and their lifetimes, which would smooth peaks and dips, are left out.", "A reflectance is a flat surface's at normal incidence, and the colour is that of its mirror reflection in daylight. They and ε are means over polarisations. The film is free-standing and has that mean ε, and the sunlight is AM1.5G. The sphere is far smaller than the wavelength, and a value for a range is a mean over photon energy. The dip is the lowest clear local minimum from 390 to 750 nm, and its place is only rough.", "The lowest plasmon is taken as the first energy at which ε₁ rises through zero with an ε₂ under 2, or under 5 if that zero is sharp. The strongest peak of energy loss can lie far higher. Over 8 eV ε₁ often grazes zero, so the plasmon can be many eV wide, and another zero could have counted. Its energy hasn't been tested against measurement."], "structure": {"cell": {"a": 7.258, "c": 4.439}, "sites": [["Ca", "3f", 0.4104, 0, 0], ["Pt", "1a", 0, 0, 0], ["Al", "3g", 0.7805, 0, 0.5], ["Sn", "2d", "1/3", "2/3", 0.5]], "relaxed_in": "r²SCAN", "starting_structure": "a calculated one from the Alexandria database"}, "values": {"unscreened_plasma_energy_of_free_electrons_eV": 3.38, "least_unscreened_plasma_energy_over_polarisations_eV": 3.09, "polarisation_of_plasmon_and_onset": "across c", "lowest_plasmon_eV": 13.39, "interband_onset_eV": null, "reflectance_percent": {"450 nm": 49, "550 nm": 58, "633 nm": 55, "650 nm": 53}, "permittivity_at_633_nm": {"ε1": 4.5, "ε2": 25}, "dip_in_reflectance": {"wavelength_nm": 390, "reflectance_percent": 46}, "interband_ε2": {"0.5 eV": 8.8, "0.75 eV": 7.0, "1 eV": 15, "1.25 eV": 31, "1.5 eV": 31, "2 eV": 26, "3 eV": 13, "5 eV": 5.8}, "colour_CIELAB": {"L*": 80, "a*": -1, "b*": 7, "C*": 7}, "sunlight_absorbed_by_an_opaque_piece_percent": 47, "daylight_through_a_10_nm_film_percent": 22, "width_of_hyperbolic_range_eV": 0.0, "absorption_of_a_small_sphere_in_water_um2_per_um3": {"400 to 700 nm": 16, "700 to 1350 nm": 3.7}, "mean_interband_ε2_from_800_to_2500_nm": 19}, "ground_state": {"method": "r²SCAN", "program": "dft", "energy_above_hull_meV_per_atom": 82, "magnetic_order": "none"}, "notes_on_the_results": {"notes": ["The free electrons' plasma energy is 3.38 eV (3.5 across c and 3.1 along c). The plasmon is given for light polarised across c, where the crystal conducts best. That polarisation's ε₁ first rises through zero at 0.64 eV, but with an ε₂ of 12 that is too damped to count as a plasmon. The lowest zero that is sharp, or has little loss, is the plasmon at 13.39 eV.", "Up to 8 eV, the mean ε₂ of the transitions between bands has a local peak of 39 at 1.4 eV. For light polarised across c, the ε₂ of the transitions between bands is already over 1 at 0.3 eV, the lowest energy that is looked at, so no onset is given. A clear window, in which it stays under 1 just above the plasmon, is looked for only where the plasmon lies under 5 eV.", "The absorption of a small sphere of it in water has no strong, clear peak between 0.5 and 5 eV, but rises to 97 μm² per μm³ by 5 eV. The sphere's plasmon needs ε₁ near −3.5 and a small ε₂.", "From 2.77 eV to 4.26 eV, ε₁ is negative for one polarisation and positive for another, and that is the widest of several such stretches. But to count as hyperbolic it has to be larger in size than ε₂ in both, and no such range is 0.05 eV wide. Within that stretch it comes nearest at 3.48 eV, where ε is −5.3 + 11i across c and 5.8 + 7.7i along c."]}, "run_times": {"this_property": ["r²SCAN single point with independent-particle optics (9 atoms, 360 k-points, 121 bands, k·p interpolation between the k-points): 83 s on 4 vCPUs (AMD EPYC)."]}}